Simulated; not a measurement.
{"material": "amorphous Ni₅₉Ti₂₅Nb₉Zr₇", "nominal_atomic_percent": {"Nb": 9.0, "Ni": 59.0, "Ti": 25.0, "Zr": 7.0}, "how_its_cells_were_made": "The learned potential PET-MAD-S 1.6 cooled 6 melts of about 100 atoms (starting temperature 1800 to 2200 K) at 14 to 17 K/ps, with its pressure corrected to DFT's, to 45% of their starting temperature, and then to 300 K in a few ps. VASP, in r²SCAN at one k-point, without spin, then relaxed each glass's atoms and volume at 0 K. So fast a quench leaves more disorder than a real glass has, and the composition may really crystallise or unmix.", "cell": "Number 5 of 6. One cell's values scatter about the glass's.", "atoms_in_the_cell": {"Nb": 8, "Ni": 58, "Ti": 25, "Zr": 7}, "structure": {"method": "A learned potential's quench, relaxed in r²SCAN by VASP.", "cubic_cell_side_angstrom": 10.947, "positions_angstrom": {"Nb": [[4.35, 5.06, 7.68], [5.7, 1.14, 0.18], [8.06, 4.75, 0.88], [4.45, 10.57, 2.14], [4.08, 4.63, 2.82], [2.37, 6.08, 9.53], [4.61, 7.65, 8.95], [6.67, 8.44, 2.72]], "Ni": [[0.09, 8.49, 5.41], [3.0, 10.77, 0.04], [8.83, 2.07, 5.07], [1.58, 1.89, 10.84], [4.2, 7.25, 2.73], [5.58, 1.79, 2.86], [10.12, 9.48, 9.29], [2.32, 9.13, 1.74], [1.8, 1.59, 6.91], [1.28, 5.58, 3.95], [3.97, 0.34, 6.31], [10.61, 2.95, 6.55], [4.14, 2.63, 7.03], [10.42, 5.21, 1.92], [8.75, 8.83, 10.88], [7.73, 10.87, 6.17], [5.08, 3.25, 9.48], [2.05, 7.93, 3.94], [0.78, 4.34, 10.73], [9.34, 3.13, 2.83], [3.52, 6.06, 4.9], [6.62, 9.73, 0.65], [8.72, 8.69, 4.24], [10.75, 6.1, 6.16], [5.14, 10.1, 9.6], [9.86, 0.95, 9.56], [8.26, 5.6, 3.35], [8.68, 6.8, 8.96], [5.02, 4.05, 5.22], [0.76, 9.28, 7.66], [8.5, 6.62, 5.52], [9.16, 9.61, 2.09], [6.24, 6.02, 2.0], [6.7, 8.53, 5.41], [0.53, 4.95, 8.12], [5.98, 1.27, 8.22], [4.78, 7.44, 6.52], [7.53, 4.38, 5.52], [8.74, 7.18, 1.67], [3.6, 2.01, 1.59], [8.49, 0.35, 0.48], [3.18, 9.58, 8.02], [1.22, 0.15, 9.04], [7.6, 2.33, 1.3], [8.41, 1.98, 7.5], [10.2, 0.93, 2.42], [5.61, 3.6, 1.05], [10.94, 8.32, 1.16], [1.73, 0.73, 2.15], [2.74, 10.43, 3.9], [5.58, 10.71, 4.49], [7.06, 8.59, 8.81], [9.85, 10.68, 4.91], [6.42, 3.67, 7.46], [6.87, 5.14, 9.34], [2.56, 3.53, 8.7], [0.02, 7.25, 8.43], [9.47, 4.5, 9.8]], "Ti": [[0.4, 9.75, 3.23], [7.75, 10.82, 9.14], [6.83, 6.48, 7.28], [3.16, 3.69, 0.09], [7.59, 2.73, 9.62], [6.95, 3.58, 3.36], [10.47, 6.55, 10.64], [3.5, 1.08, 8.9], [4.39, 8.3, 0.55], [10.01, 4.42, 4.65], [6.04, 6.21, 4.53], [5.62, 9.88, 7.15], [0.29, 2.66, 8.83], [10.37, 7.07, 3.55], [0.18, 10.69, 0.44], [10.02, 2.55, 0.54], [10.28, 0.45, 7.13], [0.43, 1.55, 4.55], [4.25, 8.69, 4.65], [7.03, 7.29, 10.77], [1.76, 10.27, 5.92], [4.93, 5.59, 10.82], [1.74, 8.74, 10.03], [8.99, 4.59, 7.49], [6.34, 1.91, 5.76]], "Zr": [[7.75, 0.42, 3.28], [1.95, 6.44, 1.49], [2.1, 7.24, 6.72], [1.95, 4.04, 5.96], [3.54, 1.91, 4.34], [9.03, 8.67, 6.98], [1.29, 3.38, 2.43]]}}, "density": {"method": "The volume that VASP's r²SCAN gave after the learned potential's quench.", "known_error": "Against 31 measured amorphous metals it was 3% high on average, and its root-mean-square error in a change was 9%.", "g_per_cm3": 7.57}, "resistivity": {"method": "Calculated by the Kubo–Greenwood formula, in r²SCAN without spin, by our plane-wave PAW DFT code, at 500 eV on a shifted 3×3×3 mesh. The formula's delta function is broadened to a half-width of 0.1 eV at 1/e of its height. The conductivity is averaged over the axes. The structure is VASP's relaxed one, with no thermal motion, so the temperature enters only by the Fermi function. Spin–orbit coupling, localisation beyond the cell, and a real sample's impurities, voids and surfaces are left out.", "known_error": "It narrowly missed our bar on 93 measured amorphous metals with under 40% of Mn, Fe and Co. It was about 10% low on average, and the root-mean-square error of the logarithm was 26% (32% among films), against 53% for one constant. By a split made afterwards, the 71 that are based on transition metals give 21% against 28%, with 83% of clearly different pairs in the right order, where our bar is 85%. All ten that measure over 300 µΩ cm came out at 0.4 to 0.7 of that. Only one of the 93 held nitrogen, and none was a boride or phosphide of an early transition metal.", "cautions": ["Some of these results are doubtful; see the notes after them."], "at_300_k_microohm_cm": 179.0, "at_other_broadenings_microohm_cm": {"0.05 eV": 179.0, "0.2 eV": 174.0, "0.4 eV": 164.0}, "notes_on_the_results": {"cautions": ["In this cell, the program found no broadening at which the conductivity is level at 300 K.", "Among the checked alloys that were calculated at 100 to 200 µΩ cm, one constant did as well as this method (22%), so a small difference from another such alloy may not be real."]}}, "density_of_states": {"method": "Our sums over the same levels, in r²SCAN without spin, by our plane-wave PAW DFT code, each broadened by exp(−x²/s²) with s = 0.15 eV, and counting both spins.", "known_error": "It wasn't checked against measurements. A measured Sommerfeld coefficient is larger than the bare one, by the electrons' coupling to vibrations and spins.", "at_the_fermi_level_per_ev_and_atom": 0.77}, "run_times": ["r²SCAN ground state and Kubo–Greenwood sums in our DFT code (98 atoms): 256 s on 16 vCPUs (AMD EPYC)."]}